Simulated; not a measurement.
{"formula": "Cs2SrSnBr6", "space_group": "P4/mmm", "property": "effective masses", "method": {"name": "r²SCAN+rVV10 without spin–orbit coupling or phonons, as the bare bands' conductivity masses, averaged over each edge's carriers at 300 K", "program": "The DFT code and BoltzTraP2 26.3.1", "known_error": "In our tests against HSE06 with spin–orbit coupling, r²SCAN's mean masses were 8% off for the electrons of 12 semiconductors and 13% off for the holes of nine, which were mostly too light."}, "notes": ["A carrier's mass is the harmonic mean over directions.", "The distance to the next band is the least at one k-point, among the states within 0.1 eV of the edge.", "Spin–orbit coupling on its heavy atoms can change the masses markedly.", "The remaining notes are on the crystal's structure and ground state.", "The gap of a halide in r²SCAN+rVV10 is typically 25 to 35% too narrow, by our tests.", "With spin–orbit coupling a gap in r²SCAN+rVV10 is usually too narrow, so it needn't be nearer the real one than the gap without."], "structure": {"cell": {"a": 5.845, "c": 11.725}, "sites": [["Cs", "2g", 0, 0, 0.2558], ["Sr", "1c", 0.5, 0.5, 0], ["Sn", "1d", 0.5, 0.5, 0.5], ["Br", "2e", 0, 0.5, 0.5], ["Br", "2f", 0, 0.5, 0], ["Br", "2h", 0.5, 0.5, 0.2533]], "relaxed_in": "r²SCAN+rVV10", "starting_structure": "a calculated one from the Alexandria database"}, "values": {"electron_mass_mₑ": 0.28, "electron_masses_by_direction_mₑ": {"in the ab plane": 0.19, "along c": 25}, "electron_density_of_states_mass_mₑ": 1.4, "effective_density_of_conduction_states_at_300_K_per_cm3": 4e+19, "conduction_bottom_at": "M", "distance_to_the_next_conduction_band_eV": 0.0, "hole_mass_mₑ": 0.17, "hole_masses_by_direction_mₑ": {"in the ab plane": 0.12, "along c": 1.3}, "hole_density_of_states_mass_mₑ": 0.24, "effective_density_of_valence_states_at_300_K_per_cm3": 3e+18, "valence_top_at": "A", "distance_to_the_next_valence_band_eV": 2.14}, "ground_state": {"method": "r²SCAN+rVV10", "program": "dft", "energy_above_hull_meV_per_atom": 34, "magnetic_order": "none"}, "notes_on_the_results": {"notes": ["Two bands meet at the conduction bottom, to within 5 meV."]}, "run_times": {"this_property": ["r²SCAN+rVV10 single point with band energies, 2 runs (10 atoms, 32 k-points): 5 s (bands at 1 k-point) and 10 s (bands at 24 k-points) on 4 vCPUs (AMD EPYC).", "r²SCAN+rVV10 single point with band energies, 5 runs (10 atoms, 32 k-points): from 13 s (bands at 64 k-points) to 37 s (bands at 320 k-points) on 16 vCPUs (Intel Xeon), summing to 96 s.", "BoltzTraP2, band interpolation and Boltzmann transport (10 atoms, 3 bands, 501 irreducible k-points): 8 s on 4 vCPUs (AMD EPYC).", "Together these used 27 vCPU-minutes."]}}